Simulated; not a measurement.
{"formula": "SrIrCu2", "space_group": "R-3m", "property": "plasma frequency and Fermi velocity", "method": {"name": "r²SCAN", "program": "The DFT code and BoltzTraP2 26.3.1", "known_error": "In our tests on 28 metals, its plasma frequencies missed the measured ones by 13% in the median and were mostly too high, most of all in the magnets Fe and FeSn, at 1.7 and 2.6 times the measured."}, "notes": ["BoltzTraP2 interpolated the bands from 786 irreducible k-points. The sums over the Fermi surface are at 300 K, without spin–orbit coupling. The plasma frequency is Drude's, unscreened. All electrons are taken to have one mean free path λ, which isn't calculated. Correlations that make electrons heavier are left out."], "values": {"plasma_frequency_eV": 4.0, "rms_fermi_velocity_1e5_m_per_s": 4.85, "resistivity_times_mean_free_path_1e-16_ohm_m2": 16.0, "lowest_plasma_frequency_eV": 2.66, "highest_plasma_frequency_eV": 4.52, "resistivity_times_mean_free_path_along_best_axis_1e-16_ohm_m2": 12.1, "resistivity_times_mean_free_path_along_worst_axis_1e-16_ohm_m2": 46.1}, "structure": {"cell": {"a": 4.251, "c": 15.318}, "sites": [["Sr", "3a", 0, 0, 0], ["Ir", "3b", 0, 0, 0.5], ["Cu", "6c", 0, 0, 0.1896]], "relaxed_in": "r²SCAN", "starting_structure": "a calculated one from the Alexandria database"}, "ground_state": {"method": "r²SCAN", "program": "dft", "energy_above_hull_meV_per_atom": 78, "magnetic_order": "none"}, "notes_on_the_results": {"notes": ["The plasma frequency is 4.52 eV in the ab plane and 2.66 along c, with a root mean square of 4.00. On their own k-mesh, these sums have 0.52 states per eV and atom at the Fermi level.", "The resistivity times λ is 12.1 × 10⁻¹⁶ Ω m² in the ab plane and 46.1 along c, with a harmonic mean of 16.0."]}, "run_times": {"this_property": ["r²SCAN single point with band energies, 4 runs (4 atoms, 675 k-points): from 16 s (bands at 264 k-points) to 28 s (bands at 320 k-points) on 4 vCPUs (Intel Xeon), summing to 88 s.", "r²SCAN single point with band energies (4 atoms, 675 k-points, bands at 786 k-points): 12 s on 16 vCPUs (Intel Xeon).", "BoltzTraP2, band interpolation and Boltzmann transport, 3 runs (4 atoms, 3 bands): from 6 s (133 irreducible k-points) to 14 s (786 irreducible k-points) on 4 vCPUs (AMD EPYC), summing to 29 s.", "Together these used 11 vCPU-minutes."]}}